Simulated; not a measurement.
{"formula": "Ti6Sn2As", "space_group": "P-62m", "property": "plasma frequency and Fermi velocity", "method": {"name": "r²SCAN", "program": "The DFT code and BoltzTraP2 26.3.1", "known_error": "In our tests on 28 metals, its plasma frequencies missed the measured ones by 13% in the median and were mostly too high, most of all in the magnets Fe and FeSn, at 1.7 and 2.6 times the measured."}, "notes": ["BoltzTraP2 interpolated the bands from 120 irreducible k-points. The sums over the Fermi surface are at 300 K, without spin–orbit coupling. The plasma frequency is Drude's, unscreened. All electrons are taken to have one mean free path λ, which isn't calculated. Correlations that make electrons heavier are left out."], "structure": {"cell": {"a": 7.179, "c": 3.612}, "sites": [["Ti", "3f", 0.2452, 0, 0], ["Ti", "3g", 0.616, 0, 0.5], ["Sn", "2c", "1/3", "2/3", 0], ["As", "1b", 0, 0, 0.5]], "relaxed_in": "r²SCAN", "starting_structure": "a calculated one from the Open Quantum Materials Database"}, "values": {"plasma_frequency_eV": 2.13, "rms_fermi_velocity_1e5_m_per_s": 2.5, "resistivity_times_mean_free_path_1e-16_ohm_m2": 29.5, "lowest_plasma_frequency_eV": 1.39, "highest_plasma_frequency_eV": 3.11, "resistivity_times_mean_free_path_along_best_axis_1e-16_ohm_m2": 14.2, "resistivity_times_mean_free_path_along_worst_axis_1e-16_ohm_m2": 63.4}, "ground_state": {"method": "r²SCAN", "program": "dft", "energy_above_hull_meV_per_atom": 0, "magnetic_order": "none"}, "notes_on_the_results": {"notes": ["The plasma frequency is 1.39 eV in the ab plane and 3.11 along c, with a root mean square of 2.13. On their own k-mesh, these sums have 0.49 states per eV and atom at the Fermi level.", "The resistivity times λ is 63.4 × 10⁻¹⁶ Ω m² in the ab plane and 14.2 along c, with a harmonic mean of 29.5."]}, "run_times": {"this_property": ["r²SCAN single point with band energies, 2 runs (9 atoms, 396 k-points): 21 s (bands at 56 k-points) and 30 s (bands at 120 k-points) on 4 vCPUs (AMD EPYC).", "r²SCAN single point with band energies (9 atoms, 396 k-points, bands at 320 k-points): 19 s on 16 vCPUs (AMD EPYC).", "BoltzTraP2, band interpolation and Boltzmann transport, 2 runs (9 atoms, 8 bands): 5 s (56 irreducible k-points) and 5 s (120 irreducible k-points) on 4 vCPUs (AMD EPYC).", "Together these used 9.1 vCPU-minutes."]}}